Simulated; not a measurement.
{"formula": "Li2Mn3Cl8", "space_group": "Cmce", "property": "relaxed structure and formation energy", "method": {"name": "r²SCAN+U (U = 1.7 eV on Mn)", "program": "dft", "known_error": "On oxides and halides with a U in our tests, it missed measured formation enthalpies by 0.03 eV per atom and volumes by 1% on average. Its competing phases and elements may have used any of our builds. Put on one zero, their energies agreed within 0.13 meV per atom in nine of ten, but about one magnetic run in fifty ended in another state."}, "notes": ["A learned potential took the relaxation's first steps, and DFT finished it. No distortion of lower symmetry was looked for, except any that an order of spins or orbitals brings, so the crystal may be unstable against one.", "The hull is built from a list of measured and predicted phases of these elements, in the same method. Most of those were relaxed by a learned potential and then loosely by DFT, which in a few left the potential's cell as it was.", "The energies of the metals with a U, and of O₂, F₂ and Cl₂, each have a shift that is fitted to measured formation enthalpies.", "A label such as Mn1 counts that element's sites, in the structure's order.", "The formation energy is relative to bcc Li, Mn's fitted energy and Cl₂'s fitted energy.", "In our tests on five chlorides and bromides, the gap in r²SCAN with a U was up to 1.5 eV too narrow.", "r²SCAN+U can choose the wrong magnetic order, or give one to a crystal that really has none."], "caution": "Some of these results are doubtful; see the notes after them.", "values": {"formation_energy_eV_per_atom": -1.756, "energy_above_hull_meV_per_atom": 14, "band_gap_eV": 4.41, "gap_is_direct": true, "least_direct_gap_eV": 4.41, "density_g_per_cm3": 2.64, "volume_Å3_per_atom": 22.38, "magnetic_order": "antiferromagnetic", "kind_of_order_is_decided_in_this_method": false, "net_moment_μB_per_formula_unit": 0.0, "dimensions_of_bonding": 3, "is_polar": false, "nearest_neighbours_Å": {"Li–Cl": 2.36, "Mn–Cl": 2.5}, "neighbours": {"Li": "4 Cl (2 at 2.36, 1 at 2.39 and 1 at 2.49 Å) [LiCl₄ tetrahedron, angles 103 to 113°]", "Mn1": "6 Cl (4 at 2.53 and 2 at 2.59 Å) [MnCl₆ octahedron, angles 85 to 95°]", "Mn2": "6 Cl (2 at 2.50, 2 at 2.51 and 2 at 2.67 Å) [MnCl₆ octahedron, angles 84 to 98°]", "Cl1": "1 Li at 2.49 Å and 3 Mn (1 at 2.59 and 2 at 2.67 Å)", "Cl2": "1 Li at 2.39 Å and 2 Mn at 2.50 Å", "Cl3": "1 Li at 2.36 Å and 2 Mn at 2.51 and 2.53 Å"}, "shortest_distances_of_other_pairs_Å": {"Mn–Mn": 3.76}, "lowest_mixture_of_other_formulas": [{"formula": "Li2MnCl4", "space_group": "Imma", "share_of_atoms": 0.538, "formation_energy_eV_per_atom": -1.883, "structure_is_from": "the Materials Project"}, {"formula": "MnCl2", "space_group": "R-3m", "share_of_atoms": 0.462, "formation_energy_eV_per_atom": -1.637, "structure_is_from": "the Materials Project"}], "energy_above_that_mixture_meV_per_atom": 14}, "structure": {"cell": {"a": 7.526, "b": 14.692, "c": 10.526}, "sites": [["Li", "8f", 0, 0.1269, 0.3895], ["Mn", "4a", 0, 0, 0], ["Mn", "8e", 0.25, 0.3637, 0.25], ["Cl", "8f", 0, 0.0073, 0.7544], ["Cl", "8f", 0, 0.2483, 0.744], ["Cl", "16g", 0.2383, 0.121, 0.9873]], "relaxed_in": "r²SCAN+U (U = 1.7 eV on Mn)", "before_relaxation": {"source": "a calculated one from the Alexandria database", "space_group": "Cmce", "cell": {"a": 7.521, "b": 14.807, "c": 10.62}, "sites": [["Li", "8f", 0, 0.1277, 0.3889], ["Mn", "4a", 0, 0, 0], ["Mn", "8e", 0.25, 0.366, 0.25], ["Cl", "8f", 0, 0.0051, 0.7553], ["Cl", "8f", 0, 0.2451, 0.7453], ["Cl", "16g", 0.2372, 0.1191, 0.9844]]}}, "notes_on_the_results": {"notes": ["The lowest orders that were compared lie within 1 meV per magnetic atom of each other, so in this method the crystal would order only below about 10 K, if at all, unless other pairs of spins couple more strongly.", "Through its 4 Cl, Li shares corners with 9 Mn. Through its 6 Cl, each Mn shares edges with 4 Mn, and corners with 6 Li.", "Another structure of this formula, one built by analogy with a form of Na₂Mn₃Cl₈, in space group R-3m, lies 19 meV per atom above the crystal.", "The magnetic order is undecided, since the lowest states are too close to rank with confidence.", "The gap depends on the order: in r²SCAN+U and on the same k-points, another state, with a net moment of 5.0 μB per formula unit, has a gap that is 0.10 eV narrower.", "Occupations of the d shells' natural orbitals, out of 1 for each spin, with U = 1.7 eV on Mn: Mn1, majority 1.00 × 5 and minority 0.10, 0.09, 0.03, 0.02 × 2; Mn2, majority 1.00 × 4, 0.99 and minority 0.10, 0.08, 0.03, 0.02 × 2.", "The band gap is direct, at the zone-boundary point k = (0, 1, 0). Here k is in the reciprocal axes of the conventional cell."]}, "run_times": {"relaxation_and_ground_state": ["The learned potential PET-OMat, first guess at the structure, which DFT may not use (26 atoms): 10 s on 4 vCPUs (Intel Xeon).", "r²SCAN+U single point, 24 runs (spin-polarised): from 6 s (26 atoms, 3×3×3 k-mesh, light settings) to 41 s (52 atoms, 36 k-points) on 16 vCPUs, summing to 7.4 min.", "r²SCAN+U single point (26 atoms, 24 k-points, spin-polarised, light settings): 32 s on 4 vCPUs (Intel Xeon).", "r²SCAN+U relaxation (26 atoms, 3×3×3 k-mesh, spin-polarised, 5 steps): 27 s on 16 vCPUs (Intel Xeon).", "r²SCAN+U single point with band energies, 2 runs (26 atoms, 72 k-points, spin-polarised): 75 s (bands at 16 k-points) and 89 s (bands at 44 k-points) on 16 vCPUs (Intel Xeon).", "Together these used 2.9 vCPU-hours."]}}